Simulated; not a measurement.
{"series": "Defects on Ge's site in rutile GeO2, at a charge of +1, as scatterers of heat", "what_changes": "the guest", "about": "These values are gathered from the members' own records, and the series may have further members that aren't given here. A pair of members is compared in the methods that have both. The methods disagree on it if two put it in opposite orders, each by more than any stated margin, and it's otherwise too close to tell if one is within that margin. Signs are counted likewise. A percentage is null where the mean size is within the margin. Agreement between methods doesn't show that they're right.", "quantities": [{"quantity": "the thermal resistivity that 1e20 defects per cm³ add at 300 K, in m K/kW", "methods_and_checks": ["Each value is from VASP's force constants in that method, our T-matrix for one defect, and phono3py's Boltzmann equation, with our own sum over the three lowest branches. HSE06 and PBEsol take part of their force constants from r²SCAN, so the three aren't independent. Scattering by free carriers is left out, and for dopants that give them the measured added resistivity is typically four times r²SCAN's. For other impurities r²SCAN's is typically off by a factor of 1.6, either way. Both missed our pass mark of 1.5. Defects nearly always lower the conductivity, so the tally of signs says little here."], "members": [{"member": "P", "r²SCAN": 2.62, "HSE06": 2.65, "PBEsol": 2.9}, {"member": "As", "r²SCAN": 0.739, "HSE06": 0.744, "PBEsol": 0.824}, {"member": "Sb", "r²SCAN": 1.96, "HSE06": 1.79, "PBEsol": 2.23}, {"member": "W", "r²SCAN": 6.16, "HSE06": 6.03, "PBEsol": 6.77}], "agreement": {"all methods": {"on_each_member's_sign": {"agree": 4, "disagree": 0}, "on_each_pair's_order": {"agree": 6, "disagree": 0}}, "HSE06 against r²SCAN": {"on_each_member's_sign": {"agree": 4, "disagree": 0}, "on_each_pair's_order": {"agree": 6, "disagree": 0}, "mean_difference": -0.0663, "mean_absolute_difference_as_percent_of_the_mean_size": 2.9, "mean_absolute_difference_in_changes_between_members_as_percent_of_their_mean_size": 4.3}, "PBEsol against r²SCAN": {"on_each_member's_sign": {"agree": 4, "disagree": 0}, "on_each_pair's_order": {"agree": 6, "disagree": 0}, "mean_difference": 0.311, "mean_absolute_difference_as_percent_of_the_mean_size": 10.8, "mean_absolute_difference_in_changes_between_members_as_percent_of_their_mean_size": 9.4}}}, {"quantity": "the fall in the conductivity, as a mean over directions, at 300 K with 1e20 defects per cm³, in per cent", "methods_and_checks": ["Each value is from VASP's force constants in that method, our T-matrix for one defect, and phono3py's Boltzmann equation, with our own sum over the three lowest branches. HSE06 and PBEsol take part of their force constants from r²SCAN, so the three aren't independent. Scattering by free carriers is left out, and for dopants that give them the measured added resistivity is typically four times r²SCAN's. For other impurities r²SCAN's is typically off by a factor of 1.6, either way. Both missed our pass mark of 1.5. Defects nearly always lower the conductivity, so the tally of signs says little here."], "members": [{"member": "P", "r²SCAN": 12.2, "HSE06": 12.0, "PBEsol": 11.5}, {"member": "As", "r²SCAN": 3.8, "HSE06": 3.7, "PBEsol": 3.6}, {"member": "Sb", "r²SCAN": 9.4, "HSE06": 8.5, "PBEsol": 9.1}, {"member": "W", "r²SCAN": 24.7, "HSE06": 23.8, "PBEsol": 23.3}], "agreement": {"margin": 1.0, "all methods": {"on_each_member's_sign": {"agree": 4, "disagree": 0}, "on_each_pair's_order": {"agree": 6, "disagree": 0}}, "HSE06 against r²SCAN": {"on_each_member's_sign": {"agree": 4, "disagree": 0}, "on_each_pair's_order": {"agree": 6, "disagree": 0}, "mean_difference": -0.525, "mean_absolute_difference_as_percent_of_the_mean_size": 4.2, "mean_absolute_difference_in_changes_between_members_as_percent_of_their_mean_size": 4.7}, "PBEsol against r²SCAN": {"on_each_member's_sign": {"agree": 4, "disagree": 0}, "on_each_pair's_order": {"agree": 6, "disagree": 0}, "mean_difference": -0.65, "mean_absolute_difference_as_percent_of_the_mean_size": 5.2, "mean_absolute_difference_in_changes_between_members_as_percent_of_their_mean_size": 6.1}}}, {"quantity": "the guest's mean stiffness against being moved alone, as a change in per cent from that of the atom that it replaces", "methods_and_checks": ["Each value is from VASP's force constants in that method, our T-matrix for one defect, and phono3py's Boltzmann equation, with our own sum over the three lowest branches. HSE06 and PBEsol take part of their force constants from r²SCAN, so the three aren't independent. Scattering by free carriers is left out, and for dopants that give them the measured added resistivity is typically four times r²SCAN's. For other impurities r²SCAN's is typically off by a factor of 1.6, either way. Both missed our pass mark of 1.5."], "members": [{"member": "P", "r²SCAN": 0.0, "HSE06": 10.0, "PBEsol": 6.0}, {"member": "As", "r²SCAN": 17.0, "HSE06": 24.0, "PBEsol": 19.0}, {"member": "Sb", "r²SCAN": 47.0, "HSE06": 53.0, "PBEsol": 50.0}, {"member": "W", "r²SCAN": 37.0, "HSE06": 42.0, "PBEsol": 48.0}], "agreement": {"margin": 2.0, "all methods": {"on_each_member's_sign": {"agree": 3, "disagree": 0, "too_close_to_tell": 1}, "on_each_pair's_order": {"agree": 5, "disagree": 0, "too_close_to_tell": 1}}, "HSE06 against r²SCAN": {"on_each_member's_sign": {"agree": 3, "disagree": 0, "too_close_to_tell": 1}, "on_each_pair's_order": {"agree": 6, "disagree": 0}, "mean_difference": 7.0, "mean_absolute_difference_as_percent_of_the_mean_size": 27.7, "mean_absolute_difference_in_changes_between_members_as_percent_of_their_mean_size": 9.9}, "PBEsol against r²SCAN": {"on_each_member's_sign": {"agree": 3, "disagree": 0, "too_close_to_tell": 1}, "on_each_pair's_order": {"agree": 5, "disagree": 0, "too_close_to_tell": 1}, "mean_difference": 5.5, "mean_absolute_difference_as_percent_of_the_mean_size": 21.8, "mean_absolute_difference_in_changes_between_members_as_percent_of_their_mean_size": 18.6}}}]}